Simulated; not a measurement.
{"material": "amorphous SiO₂/largely crystalline HfO₂ with an oxide layer of 75% Li and 25% Eu", "family": "dipole layers between amorphous silica and largely crystalline hafnia", "design": {"dopant": "Li", "codopant": "Eu", "share": 25}, "added_cations_1e14_per_cm2": {"Eu": 1.81, "Li": 5.44}, "method": "Learned potentials made this structure. NEP89 quenched the two films, and PET-MAD relaxed them, and then, with every mass set to 25 u, melted the middle of the stack at 5000 K, held it at 3200 K for 4.5 ps, cooled it to 1400 K in 9 ps and then to 100 K, and relaxed it. r²SCAN in VASP at 420 eV (PAW, Γ point, dipole correction) then relaxed it for up to 12 steps, towards 0.12 eV/Å. Atoms tagged 0 stayed where the potentials put them, and those tagged 2 moved as one body. A threshold shift is the vacuum step of a blank, which is the same stack with a layer of HfO₂, less this stack's. The learned potential is poor for open 4f shells, so it melted Y in place of Eu, and only the DFT relaxation tells the two apart. There Eu is trivalent, with its 4f electrons held in the core, so their levels are left out of the gap. Our DFT code has no PAW file of Eu, Gd or Yb with 4f in the core, so VASP calculated these cells. The undoped ones are our DFT code's.", "check_against_measurements": "This method missed its check: for six elements, differences between mean shifts were 0.32 V off, where 0.25 was allowed and predicting no change gives 0.44. That supports a large change's direction, and not its size. The other quantities are unchecked. No measured shift was compared for Eu. No measured shift was compared for Li.", "limits": "There is no silicon channel, gate metal or fixed charge, and the layer was put at the interface by hand. The potentials have no explicit long-range electrostatics. PET-MAD's energies favour large dipoles more than r²SCAN's do, so it probably exaggerates differences between layers. The slab's free faces can set its gap. The melt's height is fixed by an assumed volume for each oxide, which the added thickness mostly repeats.", "note": "This is one small glass. Its step scatters from glass to glass by 0.6 to 1.2 V, depending on the layer, so only the mean of many is a prediction. A state's shares are of its weight inside VASP's PAW spheres, and another division would give other shares.", "zero_of_the_shifts": "The blank only adds HfO₂ to HfO₂, which should shift nothing, yet its vacuum step lies 0.26 ± 0.05 V from that of the stack with no layer, for an unknown cause. So the zero of these shifts is unsure by about that much, and those from the blank were mostly more negative than the measured ones.", "threshold_shift_of_all_cells_V": {"mean": -0.708, "standard_error": 0.075, "cells": 128, "mean_from_the_stack_with_no_layer": -0.443}, "r2SCAN": {"vacuum_step_hafnia_less_silica_eV": -0.964, "slab_gap_eV": 3.88, "highest_filled_state_shares": {"Si": 0.0, "O": 0.94, "Hf": 0.05, "Eu": 0.01, "Li": 0.01}, "lowest_empty_state_shares": {"Si": 0.0, "O": 0.14, "Hf": 0.86, "Eu": 0.0, "Li": 0.0}, "threshold_shift_V": -0.303, "largest_force_left_eV_per_angstrom": 0.063, "dopants": {"Eu": {"effective_coordination_number": 6.23, "oxygen_bond_angstrom": 2.36, "share_of_its_oxygens_on_Si": 0.79, "share_of_its_oxygens_on_Hf": 0.5}, "Li": {"effective_coordination_number": 3.02, "oxygen_bond_angstrom": 1.968, "share_of_its_oxygens_on_Si": 0.75, "share_of_its_oxygens_on_Hf": 0.5}}, "Si_O_Si_bridges": 40, "oxygens_on_one_Si": 16, "O_O_bonds": 0}, "structure_from_the_learned_potentials": {"cell_angstrom": [10.5, 10.5, 28.0], "elements": "Si O Si O O O O O O Si O O Si O O O Si O O O Si O O O Si O O O O O Si O Si Si Si Si Si Si O O O O O Si Si O O O Si O O Si O Si Si O O Si O Si O O O O Si O O O O O Si O O O O Hf O O O O Hf O O Hf O Hf Hf O O O O O Hf O Hf O Hf O Hf Hf Hf O Hf O Hf O Hf O Hf O O Hf O O Hf O Hf O O O O O O Hf Hf Hf Hf O O O O Hf O O O O O O O O O Hf O O Eu Li Li O O Li O Li Li Li O O O Eu", "tags": "11010110011110111000000011111010111100011100100100101001100110111001000112222112122212121111211211121212221122211211221112111221122222221111221211111111111111", "positions_angstrom": [[9.81, 5.72, 10.911], [10.176, 9.636, 11.842], [9.562, 9.841, 6.644], [3.173, 9.478, 12.74], [8.583, 8.67, 6.036], [5.377, 0.157, 11.803], [4.313, 0.578, 14.821], [3.155, 3.699, 8.199], [9.185, 4.072, 5.939], [2.188, 6.569, 10.645], [0.166, 2.176, 12.003], [0.896, 5.634, 10.554], [7.722, 7.602, 9.842], [2.905, 9.26, 7.932], [4.155, 8.973, 10.289], [6.561, 2.391, 10.721], [2.74, 9.274, 9.557], [1.441, 1.63, 7.635], [7.373, 2.01, 6.119], [2.531, 6.176, 7.649], [7.741, 3.559, 6.57], [5.068, 5.57, 7.929], [2.299, 7.861, 5.708], [6.284, 1.317, 8.39], [10.082, 2.736, 10.631], [1.079, 2.93, 9.87], [1.782, 7.948, 9.912], [3.052, 1.923, 12.819], [7.945, 8.983, 10.678], [8.574, 0.166, 7.661], [3.472, 5.808, 13.098], [7.752, 3.458, 8.226], [6.104, 6.591, 12.212], [7.392, 2.27, 9.322], [6.423, 1.362, 12.004], [8.559, 9.668, 12.05], [7.122, 0.737, 7.134], [2.515, 6.272, 6.031], [0.587, 4.054, 7.655], [5.431, 8.067, 12.481], [7.879, 0.663, 12.208], [3.41, 5.711, 10.009], [2.121, 0.061, 5.731], [1.067, 1.28, 6.066], [1.106, 0.702, 16.05], [4.037, 5.784, 5.555], [10.129, 0.573, 5.732], [1.867, 10.452, 10.175], [3.575, 5.255, 8.483], [0.416, 9.106, 7.156], [9.327, 4.187, 10.764], [7.108, 8.424, 6.735], [2.409, 4.608, 13.25], [5.492, 5.781, 6.368], [1.964, 9.177, 6.606], [9.113, 6.74, 9.827], [6.664, 6.676, 10.669], [1.657, 3.068, 8.371], [7.347, 8.009, 8.294], [4.218, 1.919, 13.936], [4.035, 6.217, 14.582], [6.373, 9.893, 6.576], [4.871, 5.472, 12.321], [2.615, 6.884, 12.186], [4.504, 9.283, 11.876], [0.985, 2.749, 5.357], [1.237, 5.369, 5.483], [8.939, 1.859, 9.812], [6.233, 7.219, 6.102], [6.572, 4.59, 6.042], [0.334, 4.105, 6.054], [0.971, 10.398, 14.629], [9.031, 2.614, 16.877], [2.264, 8.375, 20.823], [0.501, 3.441, 22.638], [4.013, 7.261, 21.11], [5.758, 5.855, 20.624], [0.596, 4.517, 18.567], [2.9, 8.338, 16.325], [7.517, 0.634, 22.575], [6.062, 9.27, 18.569], [4.009, 3.445, 22.636], [0.507, 0.632, 22.581], [4.006, 2.01, 21.111], [8.003, 10.232, 18.332], [0.513, 7.258, 21.116], [9.378, 3.506, 18.517], [7.504, 3.444, 22.634], [5.719, 0.251, 17.291], [10.204, 0.088, 16.725], [0.614, 8.81, 18.877], [4.017, 3.248, 14.891], [9.255, 4.594, 22.211], [2.253, 0.26, 17.14], [6.02, 3.788, 18.399], [2.251, 0.598, 20.626], [9.92, 10.392, 18.764], [5.712, 7.929, 16.993], [9.207, 6.236, 14.4], [2.255, 4.593, 22.211], [2.494, 8.998, 18.162], [5.756, 3.126, 20.816], [1.839, 4.054, 15.143], [4.005, 5.885, 22.577], [0.503, 2.008, 21.109], [4.019, 8.693, 22.638], [7.339, 6.568, 17.244], [0.111, 4.934, 14.908], [5.758, 4.595, 22.205], [7.512, 8.694, 22.636], [5.763, 8.378, 20.814], [4.009, 6.735, 16.564], [0.135, 1.792, 19.018], [9.256, 5.854, 20.63], [2.503, 4.86, 18.721], [5.799, 2.251, 13.27], [9.266, 9.846, 22.207], [9.266, 8.376, 20.822], [6.214, 2.866, 16.65], [10.497, 7.773, 14.495], [8.553, 7.75, 16.115], [0.517, 8.691, 22.643], [4.035, 3.558, 18.875], [7.507, 1.28, 16.954], [9.348, 9.3, 15.123], [7.508, 2.01, 21.105], [5.766, 9.843, 22.206], [7.778, 4.894, 18.423], [5.553, 5.359, 17.017], [5.76, 0.601, 20.624], [7.504, 5.886, 22.583], [7.512, 7.261, 21.11], [4.009, 0.634, 22.579], [2.254, 3.122, 20.826], [9.261, 0.601, 20.619], [2.249, 5.85, 20.628], [7.377, 7.632, 18.988], [7.105, 6.03, 13.352], [2.642, 5.083, 16.686], [7.457, 2.363, 19.009], [0.507, 5.883, 22.588], [2.264, 9.844, 22.211], [8.292, 8.879, 13.423], [9.255, 3.128, 20.818], [1.487, 0.418, 12.377], [3.01, 9.538, 14.677], [4.12, 1.05, 16.663], [7.849, 5.302, 15.67], [7.792, 0.156, 15.383], [0.198, 9.401, 10.037], [4.147, 9.32, 19.095], [0.413, 7.854, 12.728], [5.905, 10.117, 15.334], [1.969, 3.262, 11.958], [1.305, 2.271, 15.768], [3.274, 6.801, 18.535], [9.7, 6.317, 12.389], [6.022, 4.398, 14.867]]}, "structure_after_r2SCAN": {"cell_angstrom": [10.5, 10.5, 28.0], "elements": "Si O Si O O O O O O Si O O Si O O O Si O O O Si O O O Si O O O O O Si O Si Si Si Si Si Si O O O O O Si Si O O O Si O O Si O Si Si O O Si O Si O O O O Si O O O O O Si O O O O Hf O O O O Hf O O Hf O Hf Hf O O O O O Hf O Hf O Hf O Hf Hf Hf O Hf O Hf O Hf O Hf O O Hf O O Hf O Hf O O O O O O Hf Hf Hf Hf O O O O Hf O O O O O O O O O Hf O O Eu Li Li O O Li O Li Li Li O O O Eu", "tags": "11010110011110111000000011111010111100011100100100101001100110111001000112222112122212121111211211121212221122211211221112111221122222221111221211111111111111", "positions_angstrom": [[9.783, 5.803, 10.888], [10.074, 9.729, 11.752], [9.562, 9.841, 6.644], [3.107, 9.58, 12.711], [8.583, 8.67, 6.036], [5.31, 0.257, 11.778], [4.152, 0.745, 14.726], [3.155, 3.699, 8.199], [9.185, 4.072, 5.939], [2.153, 6.624, 10.596], [0.068, 2.378, 12.034], [0.87, 5.677, 10.537], [7.681, 7.67, 9.844], [2.905, 9.26, 7.932], [4.103, 9.052, 10.277], [6.493, 2.478, 10.69], [2.69, 9.32, 9.538], [1.441, 1.63, 7.635], [7.373, 2.01, 6.119], [2.531, 6.176, 7.649], [7.741, 3.559, 6.57], [5.068, 5.57, 7.929], [2.299, 7.861, 5.708], [6.284, 1.317, 8.39], [10.021, 2.837, 10.612], [1.042, 2.951, 9.864], [1.732, 7.989, 9.855], [3.011, 2.102, 12.659], [7.818, 9.075, 10.649], [8.574, 0.166, 7.661], [3.408, 5.933, 13.043], [7.752, 3.458, 8.226], [6.05, 6.698, 12.166], [7.359, 2.294, 9.323], [6.346, 1.465, 11.986], [8.464, 9.768, 11.998], [7.122, 0.737, 7.134], [2.515, 6.272, 6.031], [0.587, 4.054, 7.655], [5.37, 8.163, 12.439], [7.802, 0.768, 12.176], [3.381, 5.74, 9.998], [2.121, 0.061, 5.731], [1.067, 1.28, 6.066], [0.948, 0.909, 15.971], [4.037, 5.784, 5.555], [10.129, 0.573, 5.732], [1.79, 10.501, 10.102], [3.575, 5.255, 8.483], [0.416, 9.106, 7.156], [9.263, 4.29, 10.666], [7.108, 8.424, 6.735], [2.309, 4.768, 13.179], [5.492, 5.781, 6.368], [1.964, 9.177, 6.606], [9.101, 6.86, 9.838], [6.609, 6.73, 10.627], [1.657, 3.068, 8.371], [7.347, 8.009, 8.294], [4.106, 2.086, 13.841], [3.951, 6.379, 14.511], [6.373, 9.893, 6.576], [4.832, 5.558, 12.314], [2.596, 7.015, 12.112], [4.442, 9.383, 11.858], [0.985, 2.749, 5.357], [1.237, 5.369, 5.483], [8.902, 1.902, 9.827], [6.233, 7.219, 6.102], [6.572, 4.59, 6.042], [0.334, 4.105, 6.054], [0.809, 10.579, 14.564], [8.859, 2.847, 16.674], [2.111, 8.714, 20.628], [0.348, 3.781, 22.443], [3.86, 7.6, 20.914], [5.605, 6.194, 20.429], [0.451, 4.753, 18.41], [2.775, 8.525, 16.208], [7.364, 0.974, 22.38], [5.908, 9.503, 18.396], [3.856, 3.785, 22.441], [0.354, 0.972, 22.386], [3.853, 2.35, 20.916], [7.85, 10.472, 18.209], [0.36, 7.598, 20.921], [9.234, 3.731, 18.31], [7.352, 3.784, 22.439], [5.572, 0.484, 17.148], [10.026, 0.33, 16.635], [0.441, 9.011, 18.741], [3.872, 3.406, 14.795], [9.102, 4.933, 22.016], [2.084, 0.434, 17.051], [5.877, 4.011, 18.255], [2.098, 0.937, 20.431], [9.754, 10.609, 18.649], [5.587, 8.148, 16.836], [9.133, 6.43, 14.35], [2.102, 4.932, 22.016], [2.338, 9.157, 18.039], [5.604, 3.465, 20.621], [1.749, 4.241, 15.075], [3.852, 6.224, 22.382], [0.35, 2.347, 20.914], [3.866, 9.033, 22.443], [7.213, 6.786, 17.143], [0.041, 5.142, 14.859], [5.605, 4.934, 22.01], [7.359, 9.033, 22.441], [5.61, 8.717, 20.619], [3.896, 6.944, 16.464], [-0.036, 2.049, 18.832], [9.103, 6.193, 20.435], [2.345, 5.078, 18.608], [5.715, 2.38, 13.225], [9.113, 10.186, 22.012], [9.113, 8.715, 20.628], [6.076, 3.067, 16.53], [10.395, 7.972, 14.445], [8.448, 7.986, 16.076], [0.364, 9.03, 22.448], [3.885, 3.77, 18.746], [7.373, 1.488, 16.81], [9.225, 9.492, 15.058], [7.355, 2.349, 20.91], [5.612, 10.182, 22.011], [7.634, 5.114, 18.311], [5.435, 5.58, 16.928], [5.607, 0.941, 20.429], [7.351, 6.226, 22.388], [7.36, 7.6, 20.915], [3.856, 0.974, 22.384], [2.101, 3.461, 20.631], [9.108, 0.94, 20.424], [2.096, 6.189, 20.433], [7.23, 7.904, 18.838], [7.086, 6.176, 13.278], [2.548, 5.277, 16.594], [7.332, 2.603, 18.832], [0.354, 6.222, 22.393], [2.111, 10.183, 22.016], [8.194, 8.977, 13.37], [9.102, 3.468, 20.623], [1.402, 0.563, 12.315], [2.883, 9.707, 14.634], [3.943, 1.268, 16.556], [7.776, 5.533, 15.618], [7.644, 0.32, 15.268], [0.136, 9.458, 9.974], [3.997, 9.524, 18.927], [0.356, 7.985, 12.677], [5.74, 10.261, 15.272], [1.893, 3.437, 11.87], [1.184, 2.47, 15.677], [3.123, 7.033, 18.39], [9.676, 6.399, 12.363], [5.943, 4.564, 14.741]]}, "run_times": ["melt and quench of 2 cells with the learned potential PET-MAD, 64 runs (158 atoms): 2,385 to 8,023 s each on 4 vCPUs (AMD EPYC, Intel Xeon).", "r²SCAN relaxation in VASP, 128 runs (158 atoms): 841 to 3,343 s each on 16 vCPUs (AMD EPYC, Intel Xeon).", "HSE06 single point in VASP, 4 runs (158 atoms): 1,158 to 1,667 s each on 16 vCPUs (AMD EPYC, Intel Xeon)."]}